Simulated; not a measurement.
{"formula": "Pd4Au3Ga", "space_group": "I4/mmm", "property": "optical response and colour of a metal", "method": {"name": "r²SCAN", "program": "dft", "known_error": "In our tests on 21 metals, its reflectance near 633 nm missed the measured one by 4 percentage points in the median, but by 19 to 28 in copper, TiN and AuAl₂, and in an earlier test by 38 in VN."}, "notes": ["The spectrum is that of independent particles, without local fields or spin–orbit coupling. The free electrons' damping isn't calculated, but taken as 0.1 eV. The transitions between bands are smeared by 0.1 eV, and their lifetimes, which would smooth peaks and dips, are left out.", "A reflectance is a flat surface's at normal incidence, and the colour is that of its mirror reflection in daylight. They and ε are means over polarisations. The film is free-standing and has that mean ε, and the sunlight is AM1.5G. The sphere is far smaller than the wavelength, and a value for a range is a mean over photon energy.", "r²SCAN puts the filled d bands of Au too high, so any transitions from them begin too low, in a true metal by some tenths of an eV.", "The lowest plasmon is taken as the first energy at which ε₁ rises through zero with an ε₂ under 2, or under 5 if that zero is sharp."], "structure": {"cell": {"a": 4.171, "c": 14.504}, "sites": [["Pd", "8g", 0, 0.5, 0.1184], ["Au", "2a", 0, 0, 0], ["Au", "4e", 0, 0, 0.2492], ["Ga", "2b", 0, 0, 0.5]], "relaxed_in": "r²SCAN", "starting_structure": "a calculated one from the Alexandria database"}, "values": {"unscreened_plasma_energy_of_free_electrons_eV": 4.19, "least_unscreened_plasma_energy_over_polarisations_eV": 4.09, "polarisation_of_plasmon_and_onset": "none, as they are those of the mean ε", "lowest_plasmon_eV": null, "interband_onset_eV": null, "reflectance_percent": {"450 nm": 55, "550 nm": 60, "633 nm": 64, "650 nm": 64}, "permittivity_at_633_nm": {"ε1": -9.0, "ε2": 19}, "interband_ε2": {"0.5 eV": 135, "0.75 eV": 79, "1 eV": 40, "1.25 eV": 35, "1.5 eV": 26, "2 eV": 18, "3 eV": 10, "5 eV": 5.5}, "plasmonic_quality_−ε1/ε2_at_633_nm": 0.47, "colour_CIELAB": {"L*": 82, "a*": 1, "b*": 5, "C*": 5}, "sunlight_absorbed_by_an_opaque_piece_percent": 34, "daylight_through_a_10_nm_film_percent": 26, "width_of_hyperbolic_range_eV": 0.0, "absorption_of_a_small_sphere_in_water_um2_per_um3": {"400 to 700 nm": 20, "700 to 1350 nm": 4.2}, "mean_interband_ε2_from_800_to_2500_nm": 58}, "ground_state": {"method": "r²SCAN", "program": "dft", "energy_above_hull_meV_per_atom": 15, "magnetic_order": "none"}, "notes_on_the_results": {"notes": ["The free electrons' plasma energy is 4.19 eV (4.1 across c and 4.4 along c). The mean ε₁ first rises through zero at 0.38 eV, but with an ε₂ of 139 that is too damped to count as a plasmon. The mean ε has no plasmon up to 24 eV.", "Up to 8 eV, the mean ε₂ of the transitions between bands has a local peak of 135 at 0.5 eV. It is already over 1 at 0.3 eV, the lowest energy that is looked at, so no onset is given.", "At 633 nm, depending on the polarisation, it reflects 63% across c and 68% along c, a contrast of 5 points.", "The absorption of a small sphere of it in water has no strong, clear peak between 0.5 and 5 eV, but rises to 71 μm² per μm³ by 5 eV. The sphere's plasmon needs ε₁ near −3.5 and a small ε₂.", "From 5.08 eV to 5.33 eV, ε₁ is negative for one polarisation and positive for another, and that is the widest of several such stretches. But to count as hyperbolic it has to be larger in size than ε₂ in both, and no such range is 0.05 eV wide. Within that stretch it comes nearest at 5.13 eV, where ε is −0.19 + 5.8i across c and 0.16 + 4.6i along c."]}, "run_times": {"this_property": ["r²SCAN single point with independent-particle optics (8 atoms, 512 k-points, 131 bands, k·p interpolation between the k-points): 97 s on 4 vCPUs (AMD EPYC)."]}}